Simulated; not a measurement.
{"formula": "Rh5In4Sn", "space_group": "P4/mmm", "property": "relaxed structure and formation energy", "method": {"name": "r²SCAN", "program": "dft", "known_error": "On alloys and other crystals with few anions or none in our tests, it missed measured formation enthalpies by 0.05 eV per atom and volumes by 1.5% on average. Its competing phases and elements may have used any of our builds. Put on one zero, their energies agreed within 0.13 meV per atom in nine of ten, but about one magnetic run in fifty ended in another state."}, "notes": ["DFT took every step of the relaxation. No distortion of lower symmetry was looked for, except any that an order of spins or orbitals brings, so the crystal may be unstable against one.", "The values with spin–orbit coupling rest on a further run, with no atom moved. All the others leave it out.", "The hull is built from a list of measured and predicted phases of these elements, in the same method. Most of those were relaxed by a learned potential and then loosely by DFT, which in a few left the potential's cell as it was.", "In our tests the cohesive energies of 22 transition metals missed by 0.4 eV per atom on average, and a compound carries its elements' errors in proportion.", "The states at the Fermi level are averaged over about 0.1 eV.", "A label such as Rh1 counts that element's sites, in the structure's order.", "The formation energy is relative to fcc Rh, tetragonal In and grey Sn.", "Our list of phases has no other structure of this formula, so none was compared.", "r²SCAN puts grey tin, the reference for Sn, about 0.1 eV per atom too far below white tin, the metal (against the real difference in Mehl et al., arXiv:2010.07168). So a metal's formation energy can be about 0.1 eV too high for each Sn atom, as our fit to measured intermetallics also finds, with a wide scatter. That changes its energy above the hull only where elemental Sn is a competing phase."], "caution": "Some of these results are doubtful; see the notes after them.", "values": {"formation_energy_eV_per_atom": -0.479, "energy_above_hull_meV_per_atom": 31, "cohesive_energy_eV_per_atom": 4.48, "band_gap_eV": 0.0, "states_at_fermi_level_per_eV_per_atom": 0.39, "unenhanced_sommerfeld_coefficient_mJ_per_K2_per_mol_of_atoms": 0.92, "density_g_per_cm3": 10.96, "volume_Å3_per_atom": 16.55, "magnetic_order": "none", "formation_energy_with_spin_orbit_eV_per_atom": -0.478, "band_gap_with_spin_orbit_eV": 0.0, "states_at_fermi_level_with_spin_orbit_per_eV_per_atom": 0.39, "dimensions_of_bonding": 3, "is_polar": false, "nearest_neighbours_Å": {"Rh–Sn": 2.76, "Rh–In": 2.78}, "neighbours": {"Rh1": "8 In at 2.78 Å and 4 Rh at 3.12 Å", "Rh2": "8 In at 2.78 Å and 4 Rh at 3.12 Å", "Rh3": "4 Sn at 2.76 Å, 4 In at 2.84 Å and 4 Rh at 3.12 Å", "In1": "8 Rh at 2.78 Å and 4 In at 3.12 Å", "In2": "8 Rh (4 at 2.78 and 4 at 2.84 Å) and 4 In at 3.12 Å", "Sn": "8 Rh at 2.76 Å and 4 Sn at 3.12 Å"}, "shortest_distances_of_other_pairs_Å": {"In–Sn": 3.44}, "lowest_mixture_of_other_formulas": [{"formula": "RhIn", "space_group": "Pm-3m", "share_of_atoms": 0.8, "formation_energy_eV_per_atom": -0.515, "structure_is_from": "the Materials Project"}, {"formula": "RhSn", "space_group": "Pnma", "share_of_atoms": 0.2, "formation_energy_eV_per_atom": -0.488, "structure_is_by_analogy": true}], "energy_above_that_mixture_meV_per_atom": 31}, "structure": {"cell": {"a": 3.12, "c": 17.01}, "sites": [["Rh", "1a", 0, 0, 0], ["Rh", "2g", 0, 0, 0.1984], ["Rh", "2g", 0, 0, 0.4027], ["In", "2h", 0.5, 0.5, 0.099], ["In", "2h", 0.5, 0.5, 0.2976], ["Sn", "1d", 0.5, 0.5, 0.5]], "relaxed_in": "r²SCAN", "before_relaxation": {"source": "a calculated one from the Alexandria database", "space_group": "P4/mmm", "cell": {"a": 3.155, "c": 17.128}, "sites": [["Rh", "1a", 0, 0, 0], ["Rh", "2g", 0, 0, 0.1985], ["Rh", "2g", 0, 0, 0.4027], ["In", "2h", 0.5, 0.5, 0.0991], ["In", "2h", 0.5, 0.5, 0.2981], ["Sn", "1d", 0.5, 0.5, 0.5]]}}, "notes_on_the_results": {"notes": ["Started from a learned potential's guess instead, DFT relaxes the crystal into another form, which isn't clearly lower.", "The RhSn in the mixture lies 27 meV per atom below a measured form, which is in space group P2_13 (COD 1538742).", "The relaxed crystal is itself among the listed phases, one from Alexandria.", "No lower state came from starting with parallel or opposed spins."]}, "run_times": {"relaxation_and_ground_state": ["The learned potential PET-MAD, first guess at the structure, which DFT may not use (10 atoms): 13 s on 4 vCPUs (AMD EPYC).", "r²SCAN single point, 21 runs (10 atoms): from 9 s (256 k-points, light settings) to 51 s (512 k-points, spin-polarised) on 4 vCPUs (AMD EPYC), summing to 7.6 min.", "r²SCAN single point, 6 runs (20 atoms, spin-polarised, light settings): from 11 s (128 k-points) to 21 s (100 k-points) on 16 vCPUs, summing to 91 s.", "r²SCAN relaxation, 3 runs (10 atoms): from 9 s (288 k-points, 5 steps) to 23 s (256 k-points, spin-polarised, 6 steps) on 16 vCPUs (AMD EPYC), summing to 53 s.", "r²SCAN relaxation (10 atoms, 98 k-points, 4 steps): 19 s on 4 vCPUs (AMD EPYC).", "r²SCAN single point with band energies (10 atoms, 324 k-points, bands at 162 k-points): 12 s on 16 vCPUs (AMD EPYC).", "r²SCAN single point with density of states (10 atoms, 162 k-points, 1,296-point k-mesh for the density of states): 24 s on 4 vCPUs (AMD EPYC).", "r²SCAN+SOC single point with density of states (10 atoms, 162 k-points, 1,296-point k-mesh for the density of states): 50 s on 16 vCPUs (AMD EPYC).", "Together these used 89 vCPU-minutes."]}}